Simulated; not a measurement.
{"title": "H* + H* → H₂(g), at neighbouring atoms of two dimers in one row (Ge–H and Ge–H) on H-covered Si₀.₇₅Ge₀.₂₅(001)-2×1, strained to the lattice of Si (−1.0%)", "sort": "recombinative desorption", "process": "epitaxy on Si₀.₇₅Ge₀.₂₅ from the vapour, or its doping, pretreatment or contamination", "equation": "H* + H* → H₂(g)", "surface": "H-covered Si₀.₇₅Ge₀.₂₅(001)-2×1, strained to the lattice of Si (−1.0%): rows of dimers, eight to a cell. Each dangling bond bears H. The site is neighbouring atoms of two dimers in one row (Ge and Ge), which each bear H. In the equation, * marks a group on the surface.", "series": [{"series": "recombinative desorption, as the crystal changes (reaction: H* + H* → H₂(g); face: (001)-2×1; cover of the other sites: H; strain: that of growth on Si; at neighbouring atoms of two dimers in one row (Ge–H and Ge–H))", "what_changes": "the crystal", "here": "Si₀.₇₅Ge₀.₂₅"}, {"series": "recombinative desorption, as the site's atoms change (reaction: H* + H* → H₂(g); crystal: Si₀.₇₅Ge₀.₂₅; face: (001)-2×1; cover of the other sites: H; site: neighbouring atoms of two dimers in one row; strain: that of growth on Si)", "what_changes": "the site's atoms", "here": "at neighbouring atoms of two dimers in one row (Ge–H and Ge–H)"}, {"series": "recombinative desorption, as the site changes (reaction: H* + H* → H₂(g); crystal: Si₀.₇₅Ge₀.₂₅; face: (001)-2×1; cover of the other sites: H; site's atoms: Ge and Ge; strain: that of growth on Si)", "what_changes": "the site", "here": "at neighbouring atoms of two dimers in one row (Ge–H and Ge–H)"}, {"series": "recombinative desorption, as the cover of the other sites changes (reaction: H* + H* → H₂(g); crystal: Si₀.₇₅Ge₀.₂₅; face: (001)-2×1; strain: that of growth on Si; at neighbouring atoms of two dimers in one row (Ge–H and Ge–H))", "what_changes": "the cover of the other sites", "here": "H"}, {"series": "recombinative desorption, as the reaction changes (crystal: Si₀.₇₅Ge₀.₂₅; face: (001)-2×1; cover of the other sites: H; site: neighbouring atoms of two dimers in one row; site's atoms: Ge and Ge; strain: that of growth on Si)", "what_changes": "the reaction", "here": "H* + H* → H₂(g), at neighbouring atoms of two dimers in one row (Ge–H and Ge–H)"}], "method": {"slab": "The slab has 7 atomic layers, and was built, before its strain, at the weighted mean of the r²SCAN+rVV10 lattice constants of Si and Ge. Its atoms are in one fixed random arrangement, apart from the site's, and other arrangements would give other values. Its lowest two layers are held, as is the underside's ending of H. The top's reconstruction and cover were chosen, and weren't tested against others. For this record DFT relaxed all but the 64 held atoms of the slab's 160 (Ge₃₀Si₈₂H₄₈), in a periodic cell of 15.37 by 15.37 Å at 90° (2.36 nm²) that is 22.5 Å high.", "dft": "Plane-wave PAW DFT in our DFT code, with a cutoff of 510 eV (around which the plane waves fade out), the single k-point (0.25, 0.25), Gaussian smearing of 0.02 eV and a dipole correction. Each gas is one molecule in a box, at the same cutoff. Structures were converged on r²SCAN+rVV10's own forces, to 0.03 eV/Å unless a doubt says otherwise, by our optimiser, in which a learned potential only chooses the next point. Each energy is then a single point with a search for lower electronic states, magnetic ones included. The values in HSE06-D3(BJ), rev-vdW-DF2 and RPBE are such single points on r²SCAN+rVV10's structures, and not those methods' own minima or saddles. RPBE has no dispersion term, so can put a state that dispersion binds, as it does a large adsorbed molecule, far too high.", "search": "Paths were searched with the potential PET-MAD (PET-MAD-S 1.6, learned from r²SCAN without spin), with D3(BJ) added. From 1 choice of reacting atoms it relaxed 95 poses with the bonds half made, tried to climb from 1 of them to saddles, and drove the bonds from 10 other starts, and found 11 paths, repeats included. One of the lowest paths was then tried in DFT. Each saddle has a negative curvature in DFT, and was followed down on both sides. A lower path, or another reaction altogether, may exist.", "zero_point_terms": "They are harmonic, from the vibrations of 11 atoms at and around the reacting bonds, with all the others held. Each is for r²SCAN+rVV10's own states, and needn't suit a method whose value is between others."}, "known_errors": ["This sort of step missed our check against measurements. Against 6 measured barriers to the desorption of H₂ from Si, Ge and diamond, and of HCl and HBr from Ge, with zero-point terms added and the lowest of our mechanisms for each, r²SCAN+rVV10 was off by 0.33 eV on average (15% of their mean size), and too high in 4. On the same structures the error was 0.34 eV (15%) in HSE06-D3(BJ), 0.43 eV (19%) in rev-vdW-DF2, 0.49 eV (21%) in RPBE. Of 8 differences over 0.3 eV between those cases, r²SCAN+rVV10 had the right sign in 8, and was off by 0.63 eV (39%) on average. Most of the references rest on desorption peaks with an assumed prefactor, and are uncertain by about 15%. The largest misses, on diamond, are each for one mechanism. ", "In 94 random steps of this kind, a second search with two to four times the tries found a path more than 0.1 eV lower, or one with no barrier, in 6, where barriers averaged 1.0 eV. Six slower ones hadn't ended, and neither search can find a mechanism that wasn't among its routes.", "On our structures, mostly of non-metals, VASP's single points repeated 133 of r²SCAN+rVV10's barriers to 0.008 eV on average (1% of their mean size), and 159 reaction energies to 0.012 eV (1%). A finer k-mesh moved such values by under 0.01 eV on average (under 1%), and by 0.17 eV at most.", "Energies are electronic ones, extrapolated to no smearing, with no zero-point, thermal or entropy terms and no spin–orbit coupling. They hold for this slab and coverage, and the slab's size wasn't varied for this case."], "reacting_bonds": {"site_and_mechanism": "the two groups join and leave", "bonds_to_form": ["H159–H160"], "bonds_to_break": ["Ge11–H159", "Ge15–H160"]}, "outcome": "One saddle was found on the path. The path's largest rise is from the surface before the step to the products apart.", "values": [{"quantity": "barrier", "definition": "The energy of the saddle less that of the surface before the step.", "eV": {"r²SCAN+rVV10": 1.69, "HSE06-D3(BJ)": 1.73, "rev-vdW-DF2": 1.35, "RPBE": 1.4}, "agreement": "The slab's 3 methods with dispersion span 0.38 eV, or 22% of r²SCAN+rVV10's value.", "zero_point_term_to_add_eV": {"r²SCAN+rVV10": -0.07}}, {"quantity": "reverse barrier", "definition": "The energy of the saddle less that of the path's end.", "eV": {"r²SCAN+rVV10": 0.01, "HSE06-D3(BJ)": 0.02, "rev-vdW-DF2": -0.06, "RPBE": -0.02}, "agreement": "The slab's 3 methods with dispersion lie on both sides of zero, and span 0.08 eV.", "zero_point_term_to_add_eV": {"r²SCAN+rVV10": 0.01}}, {"quantity": "largest rise", "definition": "Each method's own largest rise from one state to a later one, between the reactants and the products, among the states that it calculated. In r²SCAN+rVV10 it's from the surface before the step to the products apart.", "eV": {"r²SCAN+rVV10": 1.73, "HSE06-D3(BJ)": 1.79, "rev-vdW-DF2": 1.54, "RPBE": 1.42}, "agreement": "The slab's 3 methods with dispersion span 0.25 eV, or 14% of r²SCAN+rVV10's value.", "zero_point_term_to_add_eV": {"r²SCAN+rVV10": -0.14}}, {"quantity": "reaction energy", "definition": "The energy of the products apart less that of the surface before the step. It's negative where the step releases energy. The surface after is the lowest of 3 relaxed forms.", "eV": {"r²SCAN+rVV10": 1.73, "HSE06-D3(BJ)": 1.79, "rev-vdW-DF2": 1.54, "RPBE": 1.4}, "agreement": "The slab's 3 methods with dispersion agree on the sign, and span 0.25 eV, or 14% of r²SCAN+rVV10's value. RPBE, without dispersion, has the same sign as r²SCAN+rVV10.", "zero_point_term_to_add_eV": {"r²SCAN+rVV10": -0.14}}, {"quantity": "reaction energy before anything leaves", "definition": "The energy of the path's end less that of the surface before the step.", "eV": {"r²SCAN+rVV10": 1.68, "HSE06-D3(BJ)": 1.71, "rev-vdW-DF2": 1.41, "RPBE": 1.42}, "agreement": "The slab's 3 methods with dispersion agree on the sign, and span 0.30 eV, or 18% of r²SCAN+rVV10's value. RPBE, without dispersion, has the same sign as r²SCAN+rVV10.", "zero_point_term_to_add_eV": {"r²SCAN+rVV10": -0.09}}, {"quantity": "desorption energy of what leaves", "definition": "The energy of the products apart less that of the path's end. It includes the surface's relaxation afterwards, and no barrier to it was searched for.", "eV": {"r²SCAN+rVV10": 0.05, "HSE06-D3(BJ)": 0.08, "rev-vdW-DF2": 0.13, "RPBE": -0.01}, "agreement": "The slab's 3 methods with dispersion agree on the sign, and span 0.08 eV.", "zero_point_term_to_add_eV": {"r²SCAN+rVV10": -0.05}}], "rate_constants": {"about": "log₁₀ of rates in s⁻¹ over one saddle at one site, by harmonic transition-state theory. Each takes its method's energies, and r²SCAN+rVV10's quantum vibrations of the atoms that the zero-point terms cover, with those under 50 cm⁻¹ raised to that. The spread is that of the methods with dispersion. It isn't the whole error, since tunnelling, other paths, anharmonic motion and the other atoms' entropy are left out. None is given where a barrier is too low for the theory, or from a molecule that the method binds by under 3kT. They haven't been checked against measurements, and aren't rates of growth or etching.", "tables": [{"of": "From the surface before the step over the saddle.", "rates": [{"celsius": 400, "log10_per_second": {"r²SCAN+rVV10": 1.9, "HSE06-D3(BJ)": 1.6, "rev-vdW-DF2": 4.5, "RPBE": 4.1}, "spread_in_decades": 2.9}, {"celsius": 600, "log10_per_second": {"r²SCAN+rVV10": 4.8, "HSE06-D3(BJ)": 4.6, "rev-vdW-DF2": 6.8, "RPBE": 6.5}, "spread_in_decades": 2.2}, {"celsius": 800, "log10_per_second": {"r²SCAN+rVV10": 6.7, "HSE06-D3(BJ)": 6.5, "rev-vdW-DF2": 8.3, "RPBE": 8.1}, "spread_in_decades": 1.8}, {"celsius": 1000, "log10_per_second": {"r²SCAN+rVV10": 7.9, "HSE06-D3(BJ)": 7.8, "rev-vdW-DF2": 9.3, "RPBE": 9.1}, "spread_in_decades": 1.5}]}]}, "notes": ["In rev-vdW-DF2 the atoms' moments differ much from r²SCAN+rVV10's in the path's end."], "states": {"about": "All of these are r²SCAN+rVV10's, unless a key names another method. An atom's number is its place in the cell, and a bonded neighbour is any atom within about 1.3 times the sum of the covalent radii, which at a saddle can be a mere contact. Energies count from the surface before the step, with any arriving gas far away. An imaginary wavenumber is from DFT's curvature along a direction that the optimiser's model gave, so its size is a lower limit. Stiff vibrations are the harmonic ones above 1300 cm⁻¹, of the atoms around the reacting bonds alone. Bader's charges are left out where their basins were doubtful, and on a slab with covalent bonds between like atoms, where their signs can mislead. Löwdin's are on another scale, and are too positive by the electrons that their orbitals miss, as their mean shows. Atoms' moments are Hirshfeld's. A slab's gap and edges are those of the whole thin slab at its k-points, surface states and underside included, so they aren't the material's own. Those points omit Γ, so they can overstate even the slab's gap, and serve only to compare states. Where a molecule has no bound empty level, its LUMO is a state of its box. The dipole is the whole cell's, and is positive where its positive end is on top.", "in_order": [{"state": "the surface before the step", "is": "a minimum", "energy_eV": 0.0, "lengths_Å": {"H159–H160": 3.81, "Ge11–H159": 1.54, "Ge15–H160": 1.53}, "stiff_vibrations_per_cm": [2062, 2066, 2069, 2162], "bonded_neighbours_Å": {"Ge11": "H159 1.54, Si27 2.37, Ge23 2.42, Ge12 2.48", "Ge15": "H160 1.53, Si27 2.38, Si31 2.38, Si16 2.44", "H159": "Ge11 1.54", "H160": "Ge15 1.53"}, "loewdin_charges_e": {"Ge11": 0.08, "Ge15": 0.02, "H159": -0.01, "H160": -0.01, "mean of all atoms": 0.04}, "gap_eV": {"r²SCAN+rVV10": 1.97, "HSE06-D3(BJ)": 2.42}, "band_edges_from_the_vacuum_eV": {"r²SCAN+rVV10": {"highest_filled": -5.21, "lowest_empty": -3.24}, "HSE06-D3(BJ)": {"highest_filled": -5.44, "lowest_empty": -3.02}}, "dipole_e_Å": 0.24}, {"state": "the path's start", "is": "a minimum", "energy_eV": 0.0, "lengths_Å": {"H159–H160": 3.79, "Ge11–H159": 1.53, "Ge15–H160": 1.53}}, {"state": "the saddle", "is": "a saddle", "energy_eV": 1.69, "lengths_Å": {"H159–H160": 0.78, "Ge11–H159": 2.41, "Ge15–H160": 2.41}, "angles_deg": {"Ge11–H159–H160": 130, "Ge15–H160–H159": 127}, "imaginary_wavenumber_per_cm": 168, "stiff_vibrations_per_cm": [2061, 2161, 3601], "bonded_neighbours_Å": {"Ge11": "Si27 2.37, Ge23 2.44, Ge12 2.51", "Ge15": "Si27 2.36, Si31 2.38, Si16 2.45", "H159": "H160 0.78", "H160": "H159 0.78"}, "loewdin_charges_e": {"Ge11": -0.03, "Ge15": -0.04, "H159": 0.03, "H160": 0.02, "mean of all atoms": 0.04}, "moments_muB": {"cell": 0.0, "Ge15": 0.26, "Ge11": -0.25}, "gap_eV": {"r²SCAN+rVV10": 0.99, "HSE06-D3(BJ)": 1.29}, "dipole_e_Å": 0.2}, {"state": "the path's end", "is": "a minimum", "energy_eV": 1.68, "lengths_Å": {"H159–H160": 0.75, "Ge11–H159": 2.86, "Ge15–H160": 2.83}, "stiff_vibrations_per_cm": [2063, 2161, 4227], "bonded_neighbours_Å": {"Ge11": "Si27 2.37, Ge23 2.42, Ge12 2.50", "Ge15": "Si27 2.37, Si31 2.38, Si16 2.45", "H159": "H160 0.75", "H160": "H159 0.75"}, "loewdin_charges_e": {"Ge11": -0.01, "Ge15": -0.06, "H159": 0.03, "H160": 0.03, "mean of all atoms": 0.04}, "moments_muB": {"cell": 0.0, "Ge15": 0.44, "Ge11": -0.44}, "gap_eV": {"r²SCAN+rVV10": 1.02, "HSE06-D3(BJ)": 1.35}, "dipole_e_Å": 0.21}, {"state": "the surface after the step", "is": "a minimum", "stiff_vibrations_per_cm": [2064, 2160], "bonded_neighbours_Å": {"Ge11": "Si27 2.37, Ge23 2.42, Ge12 2.50", "Ge15": "Si27 2.37, Si31 2.38, Si16 2.45"}, "loewdin_charges_e": {"Ge11": 0.0, "Ge15": -0.05, "mean of all atoms": 0.04}, "moments_muB": {"cell": 0.0, "Ge15": 0.52, "Ge11": -0.51}, "gap_eV": {"r²SCAN+rVV10": 1.02, "HSE06-D3(BJ)": 1.37}, "band_edges_from_the_vacuum_eV": {"r²SCAN+rVV10": {"highest_filled": -5.08, "lowest_empty": -4.06}, "HSE06-D3(BJ)": {"highest_filled": -5.24, "lowest_empty": -3.87}}, "dipole_e_Å": 0.21}, {"state": "the leaving gas", "is": "a molecule of H₂", "lengths_Å": {"H159–H160": 0.74}, "stiff_vibrations_per_cm": [4427], "bonded_neighbours_Å": {"H159": "H160 0.74", "H160": "H159 0.74"}, "loewdin_charges_e": {"H159": 0.04, "H160": 0.04, "mean of all atoms": 0.04}, "homo_lumo_gap_eV": {"r²SCAN+rVV10": 10.91, "HSE06-D3(BJ)": 11.49}}]}, "structures": {"about": "Positions in Å of the reacting groups and the atoms that hold them, with the vacuum along +z. The slab is periodic in its plane, so two bonded atoms may be printed a cell apart. The minima and saddles are r²SCAN+rVV10's.", "the path's start": "Ge11 8.41 7.74 15.22; Ge12 10.89 7.70 15.19; Ge15 8.41 11.55 15.17; Si16 10.86 11.53 15.15; Ge23 7.79 5.77 13.96; Si27 7.83 9.62 13.91; Si31 7.81 13.46 13.90; H159 7.85 7.76 16.65; H160 7.85 11.55 16.60", "the saddle": "Ge11 8.39 7.75 15.29; Ge12 10.90 7.70 15.19; Ge15 8.43 11.51 15.09; Si16 10.88 11.52 15.14; Ge23 7.79 5.78 13.97; Si27 7.80 9.58 13.90; Si31 7.79 13.48 13.90; H159 8.06 9.35 17.05; H160 8.07 10.13 17.03", "the path's end": "Ge11 8.41 7.71 15.24; Ge12 10.91 7.69 15.19; Ge15 8.43 11.55 15.13; Si16 10.88 11.53 15.14; Ge23 7.78 5.76 13.95; Si27 7.80 9.61 13.94; Si31 7.80 13.48 13.88; H159 8.03 9.33 17.56; H160 8.05 10.08 17.52"}, "run_times": ["relaxations with the learned potential PET-MAD and D3(BJ) (160 atoms): 42 s on 8 vCPUs (AMD EPYC).", "search for the step's paths with the learned potential PET-MAD and D3(BJ) (160 atoms): 711 s on 16 vCPUs (AMD EPYC).", "r²SCAN+rVV10 relaxation in our DFT code, with the learned potential PET-MAD choosing the steps, 4 runs (158 to 160 atoms): 80 to 833 s each on 16 vCPUs (AMD EPYC).", "r²SCAN+rVV10 single point in our DFT code, with a search for lower electronic states, 8 runs (158 to 160 atoms): 143 to 508 s each on 16 vCPUs (AMD EPYC, Intel Xeon).", "r²SCAN+rVV10 search for saddles and their ends in our DFT code, with the learned potential PET-MAD choosing the steps (160 atoms): 1,474 s on 16 vCPUs (AMD EPYC).", "r²SCAN+rVV10 relaxation of a molecule in our DFT code, with the learned potential PET-MAD choosing the steps (2 atoms): 17 s on 8 vCPUs (AMD EPYC).", "r²SCAN+rVV10 single point of a molecule in our DFT code, with a search for lower electronic states (2 atoms): 18 s on 8 vCPUs (AMD EPYC).", "rev-vdW-DF2 single point of a molecule in our DFT code, with a search for lower electronic states (2 atoms): 11 s on 8 vCPUs (Intel Xeon).", "RPBE single point of a molecule in our DFT code, with a search for lower electronic states (2 atoms): 8 s on 8 vCPUs (Intel Xeon).", "HSE06-D3(BJ) single point of a molecule in our DFT code, with a search for lower electronic states (2 atoms): 14 s on 8 vCPUs (Intel Xeon).", "rev-vdW-DF2 single point in our DFT code, with a search for lower electronic states (160 atoms): 111 s on 16 vCPUs (Intel Xeon).", "RPBE single point in our DFT code, with a search for lower electronic states (160 atoms): 65 s on 16 vCPUs (AMD EPYC).", "HSE06-D3(BJ) single point in our DFT code, with a search for lower electronic states (160 atoms): 31 s on one H200.", "rev-vdW-DF2 single points on 3 structures in our DFT code, with a search for lower electronic states (160 atoms): 720 s on 16 vCPUs (AMD EPYC).", "RPBE single points on 3 structures in our DFT code, with a search for lower electronic states (160 atoms): 661 s on 16 vCPUs (AMD EPYC).", "HSE06-D3(BJ) single points on 3 structures in our DFT code, with a search for lower electronic states (160 atoms): 78 s on one H200.", "r²SCAN+rVV10 force constants by finite differences in our DFT code, 4 runs (158 to 160 atoms): 1,202 to 4,637 s each on 16 vCPUs (AMD EPYC, Intel Xeon).", "r²SCAN+rVV10 force constants by finite differences in our DFT code (2 atoms): 33 s on 8 vCPUs (Intel Xeon)."]}